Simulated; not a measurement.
{"formula": "K2LiCoH6", "space_group": "P-3m1", "property": "orbital make-up of the electronic states", "method": {"name": "r²SCAN, with Löwdin's projections of the states", "program": "our DFT code", "known_error": "In our tests on 61 crystals, our DFT code and VASP agreed within 0.05 eV on a centre and 1 point on a share nine times in ten, but another choice of orbitals often changes a share by 10 to 60% of itself, and typically moves a centre by 0.1 eV, or by 0.3 for an early metal's d and 0.7 for a metal's p."}, "notes": ["Our DFT code projects the states on free atoms' orbitals, made orthogonal by Löwdin's method, and our own script averages over energy, so counts and shares are approximate.", "A shell's centre is the mean energy of the middle 80% of its filled states, over all its element's atoms, and its marks are the means around their 10% and 90% points. Its count includes its share of the bonds, so a formally empty shell has one too.", "Energies are from the valence-band top, and states are counted down to −12 eV, or −17 for K 3p. A shell may have gaps between its marks, so its centre is a mean and needn't be a level. Weight in a distant band can pull a mark far out, and the centre too.", "The shares of the highest filled and the lowest empty state are means over any states that are degenerate with them. Those within 0.3 eV can differ, since a flatter band nearby can outweigh that state.", "The rest of the states lies in shells that aren't named, such as most elements' outer s, or in no orbital, as between the atoms. Most metals' empty p shells aren't projected on, so their neighbours' counts and shares take in part of that weight.", "The remaining notes are on the crystal's structure and ground state.", "The gap in r²SCAN is typically 20 to 30% too narrow, by our tests."], "structure": {"cell": {"a": 5.583, "c": 4.694}, "sites": [["K", "2d", "1/3", "2/3", 0.276], ["Li", "1a", 0, 0, 0], ["Co", "1b", 0, 0, 0.5], ["H", "6i", 0.1315, 0.8685, 0.6913]], "relaxed_in": "r²SCAN", "starting_structure": "a calculated one, made by putting other elements into a structure from the Materials Project or the Crystallography Open Database and relaxing it with the learned potential PET-OMat"}, "values": {"filled_shells": {"K 3p": {"electrons_per_atom": 6.0, "centre_eV": -13.33, "lower_mark_eV": -13.5, "upper_mark_eV": -13.2}, "Co 3d": {"electrons_per_atom": 8.0, "centre_eV": -0.64, "lower_mark_eV": -2.9, "upper_mark_eV": 0.0}, "H 1s": {"electrons_per_atom": 1.4, "centre_eV": -2.49, "lower_mark_eV": -4.9, "upper_mark_eV": -1.7}}, "shares_within_0.3_eV_of_the_valence_band_top_percent": {"Co 3d": 97, "the rest": 2}, "shares_within_0.3_eV_of_the_conduction_band_bottom_percent": {"Co 3d": 40, "H 1s": 29, "the rest": 31}, "shares_of_the_highest_filled_state_percent": {"Co 3d": 98, "the rest": 2}, "shares_of_the_lowest_empty_state_percent": {"Co 3d": 41, "H 1s": 25, "the rest": 33}}, "ground_state": {"method": "r²SCAN", "program": "our DFT code", "energy_above_hull_meV_per_atom": 0, "magnetic_order": "none"}, "notes_on_the_results": {"notes": ["The highest energy at which K 3p holds most of the states is −13.20 eV, and the next band begins 7.15 eV above that."]}, "run_times": {"this_property": ["Our DFT code, r²SCAN single point with density of states (10 atoms, 150 k-points, 12×12×12 k-mesh for the density of states): 4 s on 16 vCPUs (AMD EPYC)."]}}